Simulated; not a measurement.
{"formula": "MgCoSi3", "space_group": "Cmmm", "property": "plasma frequency and Fermi velocity", "method": {"name": "r²SCAN", "program": "The DFT code and BoltzTraP2 26.3.1", "known_error": "In our tests on 28 metals, its plasma frequencies missed the measured ones by 13% in the median and were mostly too high, most of all in the magnets Fe and FeSn, at 1.7 and 2.6 times the measured."}, "notes": ["BoltzTraP2 interpolated the bands from 1656 irreducible k-points. The sums over the Fermi surface are at 300 K, without spin–orbit coupling. The plasma frequency is Drude's, unscreened. All electrons are taken to have one mean free path λ, which isn't calculated. Correlations that make electrons heavier are left out.", "The remaining notes are on the crystal's structure and ground state.", "r²SCAN puts the magnetic metals Cr, Fe and Co too low in energy beside many of their compounds, so one that has been made can seem unstable, most of all where that element is among its competing phases."], "values": {"plasma_frequency_eV": 4.69, "rms_fermi_velocity_1e5_m_per_s": 5.84, "resistivity_times_mean_free_path_1e-16_ohm_m2": 13.6, "lowest_plasma_frequency_eV": 3.0, "highest_plasma_frequency_eV": 5.47, "resistivity_times_mean_free_path_along_best_axis_1e-16_ohm_m2": 10.3, "resistivity_times_mean_free_path_along_worst_axis_1e-16_ohm_m2": 30.2}, "structure": {"cell": {"a": 3.737, "b": 21.125, "c": 3.834}, "sites": [["Mg", "4i", 0, 0.1626, 0], ["Co", "4j", 0, 0.3882, 0.5], ["Si", "4i", 0, 0.4443, 0], ["Si", "4j", 0, 0.0556, 0.5], ["Si", "4j", 0, 0.2834, 0.5]], "relaxed_in": "r²SCAN", "starting_structure": "a calculated one from the Alexandria database"}, "ground_state": {"method": "r²SCAN", "program": "dft", "energy_above_hull_meV_per_atom": 138, "magnetic_order": "none"}, "notes_on_the_results": {"notes": ["The plasma frequency is 5.47 eV along a, 5.19 along c and 3.00 along b, with a root mean square of 4.69. On their own k-mesh, these sums have 0.37 states per eV and atom at the Fermi level.", "The resistivity times λ is 10.3 × 10⁻¹⁶ Ω m² along a, 11.1 along c and 30.2 along b, with a harmonic mean of 13.6."]}, "run_times": {"this_property": ["r²SCAN single point with band energies, 7 runs (10 atoms, 432 k-points): from 7 s (bands at 108 k-points) to 43 s (bands at 1,656 k-points) on 16 vCPUs, summing to 1.8 min.", "BoltzTraP2, band interpolation and Boltzmann transport, 4 runs (10 atoms, 6 bands): from 6 s (265 irreducible k-points) to 21 s (1,656 irreducible k-points) on 4 vCPUs (AMD EPYC), summing to 43 s.", "Together these used 32 vCPU-minutes."]}}